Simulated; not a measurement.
{"formula": "Sc3NiIr", "space_group": "Pmmn", "property": "electric field gradients and quadrupole couplings", "method": {"name": "r²SCAN", "program": "our DFT code", "known_error": "These runs use's own PAW data, which differ from the ground state's."}, "notes": ["The gradients are for atoms at rest. Vzz is the tensor's principal value of largest size. A coupling is the size of eQVzz/h, for the isotope's tabulated quadrupole moment Q (Stone, IAEA, INDC(NDS)-0833, 2021). A site's number counts its element's sites in the structure's order.", "Spin–orbit coupling is left out, which can move the gradients at and beside Ir. In our tests it moved some heavy elements' by next to nothing, and Bi's in Bi₂Se₃ by over half."], "caution": "Some of these results are doubtful; see the notes after them.", "structure": {"origin_choice": 2, "cell": {"a": 4.281, "b": 7.735, "c": 5.56}, "sites": [["Sc", "2a", 0.25, 0.25, 0.2492], ["Sc", "4e", 0.25, 0.0463, 0.7443], ["Ni", "2b", 0.25, 0.75, 0.0174], ["Ir", "2b", 0.25, 0.75, 0.4584]], "relaxed_in": "r²SCAN", "starting_structure": "a calculated one from the Alexandria database"}, "values": {"sites": {"Sc1": {"Vzz_1e21_V_per_m2": 7.63, "asymmetry": 0.44, "isotope": "45Sc", "quadrupole_coupling_size_MHz": 40.6, "highest_NQR_line_MHz": 8.53}, "Sc2": {"Vzz_1e21_V_per_m2": -2.39, "asymmetry": 0.02, "isotope": "45Sc", "quadrupole_coupling_size_MHz": 12.7, "highest_NQR_line_MHz": 2.73}, "Ni": {"Vzz_1e21_V_per_m2": -0.92, "asymmetry": 0.12, "isotope": "61Ni", "quadrupole_coupling_size_MHz": 3.59, "highest_NQR_line_MHz": 1.8}, "Ir": {"Vzz_1e21_V_per_m2": -9.16, "asymmetry": 0.22, "Vzz_axis": "along c (towards a neighbouring Ni)", "isotope": "191Ir", "quadrupole_coupling_size_MHz": 181, "highest_NQR_line_MHz": 91.1}}}, "ground_state": {"method": "r²SCAN", "program": "our DFT code", "energy_above_hull_meV_per_atom": 82, "magnetic_order": "none"}, "notes_on_the_results": {"notes": ["By Löwdin's projections in our DFT code, Ir's d orbitals hold 8.14 electrons, and dxy + dx²−y² − (dxz + dyz)/2 − dz² is +0.10, with z along the axis of Vzz. These counts move charge from anions to cations, so they compare only between sites with like neighbours, and to about 0.03 electron. A positive imbalance makes Vzz more positive, but uneven p orbitals, which aren't counted, often outweigh it.", "The gradient at Ir is less sure than the known error says.", "The gradient at Ni is less sure than the known error says. In our repeats of gradients over 0.3 × 10²¹ V/m² that passed our other checks, our DFT code's and VASP's sizes differed by over a quarter at 17 of 48 sites of Ni, against 4% of the sites of most other elements.", "At Sc1, Sc2 and Ni, a coarser mesh of k-points may change the gradient by up to a quarter, or by 0.04 × 10²¹ V/m² where it is small."]}, "run_times": {"this_property": ["Our DFT code, r²SCAN single point with electric field gradients (10 atoms, 2,156 k-points): 1.7 min on 4 vCPUs (Intel Xeon).", "Our DFT code, r²SCAN single point with electric field gradients on a coarser k-mesh as a check (10 atoms, 1,056 k-points): 1.9 min on 4 vCPUs (Intel Xeon).", "Our DFT code, r²SCAN single point (10 atoms, 490 k-points): 63 s on 4 vCPUs (Intel Xeon).", "Together these used 18 vCPU-minutes."]}}